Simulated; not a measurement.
{"formula": "Ba2FeScAsO3", "space_group": "P4/nmm", "property": "magnetic ground state among collinear orders", "method": {"name": "r²SCAN", "program": "dft", "known_error": "On insulators without a U in our tests, it told rightly whether a magnet has a net moment or is an antiferromagnet in 124 of 135, missed measured ordered moments by 0.4 μB on average, and gave an order to 9 of 22 that really have none. Its competing phases and elements may have used one too. Put on one zero, their energies agreed within 0.13 meV per atom in nine of ten, but about one magnetic run in fifty ended in another state."}, "notes": ["The moments are spins alone, and a site's is that within a sphere whose radius is about 0.4 of its atom's shortest bond.", "In square sheets of Fe in tetrahedra, r²SCAN gives moments that are too large, and often a gap. Real crystals with such sheets are mostly metals, with smaller moments or, as in FeSe and LiFeAs, no magnetic order."], "caution": "Some of these results are doubtful; see the notes after them.", "structure": {"origin_choice": 2, "cell": {"a": 4.147, "c": 16.851}, "sites": [["Ba", "2c", 0.25, 0.25, 0.1878], ["Ba", "2c", 0.25, 0.25, 0.4144], ["Fe", "2a", 0.75, 0.25, 0], ["Sc", "2c", 0.25, 0.25, 0.6889], ["As", "2c", 0.25, 0.25, 0.9198], ["O", "2c", 0.25, 0.25, 0.5718], ["O", "4f", 0.75, 0.25, 0.2914]], "relaxed_in": "r²SCAN", "starting_structure": "a calculated one from the Materials Project"}, "values": {"magnetic_order": "antiferromagnetic", "kind_of_order_is_decided_in_this_method": true, "net_moment_μB_per_formula_unit": 0.0, "site_moments_μB": {"Fe": [2.98, -2.98]}, "list_of_orders": [{"order": "the ground state's order (spins opposed in half of the Fe–Fe pairs at 2.92 Å, all at 4.13 Å and all at 17.08 Å)", "energy_meV_per_magnetic_atom": -307}, {"order": "spins opposed in half of the Fe–Fe pairs at 2.92 Å, all at 4.13 Å and none at 17.08 Å", "energy_meV_per_magnetic_atom": -307}, {"order": "spins opposed in half of the Fe–Fe pairs at 2.92 Å, half at 4.13 Å and none at 17.08 Å", "energy_meV_per_magnetic_atom": -170}, {"order": "spins opposed in half of the Fe–Fe pairs at 2.92 Å, half at 4.13 Å and all at 17.08 Å", "energy_meV_per_magnetic_atom": -170}, {"order": "spins opposed in all of the Fe–Fe pairs at 2.92 Å, none at 4.13 Å and all at 17.08 Å", "energy_meV_per_magnetic_atom": -76}, {"order": "parallel spins", "energy_meV_per_magnetic_atom": 0}]}, "measured": ["Measurements find no magnetic order, down to 4.2 K, by Mössbauer spectroscopy, on a polycrystal (Tegel et al., arXiv:0904.0479, 2009)."], "ground_state": {"method": "r²SCAN", "program": "dft", "energy_above_hull_meV_per_atom": 0}, "notes_on_the_results": {"notes": ["By their coarse meshes of k-points, the list's energies can be several meV off.", "Spins are opposed in half of the Fe–Fe pairs at 2.93 Å and in all at 4.15 Å. The spins form alternating (111) layers, 2.9 Å apart.", "This is the lowest state found from ten collinear starts. The list's distances and energies, per Fe, are from rougher runs with fewer k-points, on the structure relaxed from parallel spins. With the two compared states relaxed and with the full k-points, this state lies 334 meV per Fe below parallel spins. The list leaves out further states, from −110 up. In the list, the states at −170, −76 and 0 are metals.", "In its magnetic order, a distortion strains the crystal by up to 0.5%, which is averaged out in the structure that is given."]}}